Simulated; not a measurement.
{"formula": "CaB5O7F3", "space_group": "Cmc2_1", "property": "electronic permittivity and Born charges", "method": {"name": "HSE06 perturbation theory, with the ions held, on the structure from r²SCAN", "program": "dft", "known_error": "In our tests of HSE06 on 19 crystals without moments, the electronic permittivity was typically 2% from the measured one, and at worst 35% too low."}, "notes": ["The indices and the reflectance, at normal incidence, hold well below the gap and above the vibrations, and the polarisability is by Clausius and Mossotti's relation. A single permittivity is a mean over directions, and the single index and the reflectance follow from the mean electronic permittivity. The principal indices are listed lowest first, and the birefringence is their spread.", "Tensors have x along a and y in the plane of a and b, and a Born tensor is that of the atom at its site's listed position, with a row for each direction of the field. An element's sites are numbered in the structure's order.", "The structure's stability wasn't tested in HSE06.", "The remaining notes are on the crystal's structure and ground state.", "The gap in r²SCAN is typically 20 to 30% too narrow, by our tests."], "values": {"electronic_permittivity": 2.31, "refractive_index": 1.52, "principal_refractive_indices": [1.464, 1.537, 1.556], "birefringence": 0.092, "reflectance_below_the_gap": 0.043, "electronic_polarisability_Å3_per_formula_unit": 11.9, "electronic_permittivity_tensor": [[2.42, 0, 0], [0, 2.14, 0], [0, 0, 2.36]], "born_charges_e": [{"site": "Ca", "mean": 2.5, "tensor": [[2.64, 0, 0], [0, 2.38, 0.11], [0, -0.03, 2.48]]}, {"site": "B1", "mean": 2.38, "tensor": [[2.6, 0, 0], [0, 2.29, -0.23], [0, 0.14, 2.25]]}, {"site": "B2", "mean": 2.5, "tensor": [[2.46, -0.12, 0.35], [-0.09, 2.3, 0.08], [-0.06, -0.07, 2.74]]}, {"site": "B3", "mean": 2.1, "tensor": [[2.74, 0.12, -0.24], [0, 1.3, 0.58], [-0.39, 0.77, 2.27]]}, {"site": "O1", "mean": -1.63, "tensor": [[-2.17, 0, 0], [0, -1.27, -0.49], [0, -0.52, -1.45]]}, {"site": "O2", "mean": -1.53, "tensor": [[-2.34, -0.21, 0.07], [-0.25, -0.86, -0.03], [0.09, -0.13, -1.38]]}, {"site": "O3", "mean": -1.6, "tensor": [[-1.77, 0.19, -0.54], [0.21, -0.9, 0.35], [-0.51, 0.49, -2.13]]}, {"site": "O4", "mean": -1.55, "tensor": [[-1.59, 0.17, 0.28], [0.2, -1.04, -0.52], [0.39, -0.59, -2.01]]}, {"site": "F1", "mean": -1.05, "tensor": [[-0.68, 0, 0], [0, -1.66, 0.5], [0, 0.39, -0.81]]}, {"site": "F2", "mean": -1.03, "tensor": [[-0.69, -0.13, -0.07], [-0.09, -1.68, 0], [-0.02, 0.01, -0.73]]}]}, "structure": {"cell": {"a": 9.895, "b": 8.38, "c": 7.947}, "sites": [["Ca", "4a", 0, 0.2393, 0], ["B", "4a", 0, 0.1726, 0.3772], ["B", "8b", 0.1338, 0.3618, 0.5769], ["B", "8b", 0.2362, 0.2328, 0.3245], ["O", "4a", 0, 0.3119, 0.4978], ["O", "8b", 0.1158, 0.1748, 0.2691], ["O", "8b", 0.1441, 0.2936, 0.7436], ["O", "8b", 0.2449, 0.3172, 0.4703], ["F", "4a", 0, 0.0317, 0.4782], ["F", "8b", 0.1304, 0.4685, 0.0884]], "relaxed_in": "r²SCAN", "starting_structure": "a calculated one from the Open Quantum Materials Database"}, "ground_state": {"method": "r²SCAN", "program": "dft", "energy_above_hull_meV_per_atom": 0, "magnetic_order": "none"}, "run_times": {"this_property": ["HSE06 single point (32 atoms, 8 k-points): 21 s on 16 vCPUs (AMD EPYC).", "HSE06 DFPT permittivity and Born charges with their ground state (32 atoms, 8 k-points, further k-points of its own for the field's response): 58 s on 16 vCPUs (AMD EPYC).", "Together these used 21 vCPU-minutes."]}}